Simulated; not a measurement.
{"formula": "LiAlO2", "space_group": "P4_12_12", "property": "sound speeds, the Debye temperature, and rough estimates of the thermal conductivity", "method": {"name": "Christoffel's equation for sound, starting from the crystal as relaxed in BLYP", "program": "dft", "run_in": "BLYP", "by_quantity": ["Debye temperature, longitudinal speed of sound, transverse speed of sound: BLYP, from the elastic constants"], "in_general": "The elastic constants, from strained cells in the ground state's own method, give the speeds and the Debye temperature. Cahill's model gives the conductivity of a glass, and Slack's formula a rough one for the crystal, with no scattering calculated and the anharmonicity guessed from Poisson's ratio. In our test on 51 measured crystals, with r²SCAN's elastic constants, Slack's was typically off by a factor of 2.6, either way. The ground state's own program gives the stresses. Our own scripts fit the elastic constants to them, and apply the published formulas."}, "structure": {"cell": {"a": 5.259, "c": 6.306}, "sites": [["Li", "4a", 0.1858, 0.1858, 0], ["Al", "4a", 0.8235, 0.8235, 0], ["O", "8b", 0.1613, 0.7911, 0.9779]], "relaxed_in": "BLYP", "starting_structure": "a measured one from the Crystallography Open Database"}, "values": {"longitudinal_sound_speed_of_a_polycrystal_in_km/s": 8.11, "shear_sound_speed_of_a_polycrystal_in_km/s": 4.71, "Debye_mean_of_the_sound_speeds_in_km/s": 5.22, "highest_sound_speed_in_any_direction_in_km/s": 8.36, "lowest_sound_speed_in_any_direction_in_km/s": 4.18, "acoustic_impedance_of_a_polycrystal_in_MRayl": 20.4, "Debye_temperature_from_the_elastic_constants_in_K": 701, "least_lattice_thermal_conductivity_at_300_K_by_Cahill's_model_in_W/(m_K)": 1.47, "lattice_thermal_conductivity_at_300_K_by_Slack's_formula_in_W/(m_K)": 9.8}, "notes_on_the_results": {"notes": ["Sound, from the elastic constants by the DFT code's BLYP: in a polycrystal 8.11 km/s lengthwise and 4.71 in shear, from a bulk modulus of 90.7 GPa, a shear modulus of 55.8 GPa and a density of 2.51 g/cm³. Its acoustic impedance is 20.4 MRayl.", "The three waves' speeds in km/s are 7.65, 5.04 and 4.98 along a; 8.15, 4.98 and 4.98 along c. Over all directions they range from 4.18 to 8.36.", "Debye temperature: 701 K, from a mean speed of 5.22 km/s, which is over the single crystal's directions and weights the slowest waves most.", "Cahill's model gives 1.47 W/(m K) at 300 K for the conductivity that its lattice would have as a glass, which is roughly the least that it could have.", "Slack's formula gives 9.8 W/(m K) at 300 K, for 16 atoms in the primitive cell and a Grüneisen parameter of 1.47, which is only guessed from Poisson's ratio, 0.24. No scattering of phonons was calculated."]}, "run_times": {"this_calculation": ["BLYP relaxation in a fixed cell for the elastic constants, 2 runs (16 atoms, 96 k-points, 5 steps): 6 to 12 s each on 16 vCPUs.", "BLYP relaxation in a fixed cell for the elastic constants, 3 runs (16 atoms, 96 k-points): from 5 s (1 step) to 37 s (4 steps) on 4 vCPUs, summing to 78 s.", "Together these used 10 vCPU-minutes."]}}